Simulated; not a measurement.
{"formula": "InTaS2", "space_group": "P6_3/mmc", "property": "phonon-limited electrical resistivity", "method": {"name": "An attempt at harmonic phonons and their coupling to the electrons by linear response in PBEsol, with spin–orbit coupling", "program": "dft", "known_error": "In our tests on 16 heavy metals it gave 0.6 to 1.3 times the measured resistivities, and typically 0.85 times."}, "notes": ["The second relaxation and the linear response have no dispersion forces.", "The second relaxation has no spin–orbit coupling.", "It's in PBEsol since we don't run r²SCAN's linear response with spin–orbit coupling."], "structure": {"cell": {"a": 3.32, "c": 16.821}, "sites": [["In", "2a", 0, 0, 0], ["Ta", "2b", 0, 0, 0.25], ["S", "4f", "1/3", "2/3", 0.1572]], "relaxed_in": "r²SCAN+rVV10", "starting_structure": "a calculated one from the Materials Project"}, "values": {"resistivity_300K_microohm_cm": null}, "ground_state": {"method": "r²SCAN+rVV10", "program": "dft", "energy_above_hull_meV_per_atom": 41, "magnetic_order": "none"}, "notes_on_the_results": {"notes": ["No value is given. In PBEsol it has an imaginary harmonic phonon, of 2.1i meV at Γ. The crystal may distort, or be held by its atoms' own motion, or the functional may be wrong. A mode this small can also come from too few k-points. Over the two modes of that frequency, In has 61% of the atoms' mean square displacement, S 25% and Ta 14%. That displacement is 100% in the plane of a and b. Of the mean square motion between In and its nearest neighbours (S and In), 18% is along the bonds and the rest across them. The interpolated phonons have a larger imaginary one, of 2.9i meV, which may be a real instability or the interpolation's fault. For the linear response, the crystal was first relaxed again in PBEsol, where its volume is 3.0% smaller.", "The remaining notes are on the crystal's structure and ground state.", "The crystal lies 41 meV per atom above another structure of this formula, one from the Materials Project in space group P-6m2."]}, "run_times": {"this_property": ["PBEsol single point (8 atoms, 98 k-points): 5 s on 4 vCPUs (AMD EPYC).", "PBEsol relaxation, 2 runs (8 atoms, 6 steps): 13 s (363 k-points) and 19 s (675 k-points) on 4 vCPUs (AMD EPYC).", "PBEsol+SOC DFPT electron–phonon coupling with its ground state, Boltzmann resistivity and Eliashberg equations, completed despite an imaginary phonon (8 atoms, 432 k-points, 16-point q-mesh, 3,456-point fine k- and q-mesh): 33 min on 60 vCPUs (Intel Xeon).", "Together these used 33 vCPU-hours."]}}